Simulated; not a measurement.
{"formula": "SrCa3Te4", "space_group": "Cmmm", "property": "Seebeck coefficient against doping and temperature", "of": {"carriers": "electrons"}, "method": {"name": "Boltzmann equation at a constant relaxation time, on HSE06's bands with spin–orbit coupling, as our own script fitted them to its levels and r²SCAN's", "program": "The DFT code and BoltzTraP2 26.3.1", "known_error": "In our only tests with gaps over 1 eV in r²SCAN, on three oxides and TiCoSb, whose gaps reach 2.2 eV, it fell short of all 14 measured coefficients, typically by a third."}, "notes": ["BoltzTraP2 interpolated the bands from 233 k-points that symmetry leaves distinct, and misses further points near the edges by about 1 meV.", "Each mass is that of one parabolic band with as many electrons and the same conductivity or Seebeck coefficient.", "The values without an axis are for grains of all orientations side by side.", "While one sign of carrier conducts, the coefficient depends on how the relaxation time changes with energy, and not on its length. The second set of values has scattering in proportion to the density of states, which in doped crystals missed measurements by more, nearly always falling short, and sometimes had the wrong sign.", "The highest power factor is sought among the dopings of 10¹⁷ to 10²¹ per cm³ that give the coefficient the carriers' own sign, and leave the Fermi level within 0.5 eV of the gap.", "Doping only moves the Fermi level in the static crystal's bands, which is crude at 10²¹ per cm³. Phonon drag and polarons are left out, and whether the crystal can be so doped or so heated isn't calculated.", "The remaining notes are on the crystal's structure and ground state.", "The gap in r²SCAN+rVV10 is typically 20 to 30% too narrow, by our tests.", "With spin–orbit coupling a gap in r²SCAN+rVV10 is usually too narrow, so it needn't be nearer the real one than the gap without."], "structure": {"cell": {"a": 9.095, "b": 12.858, "c": 4.545}, "sites": [["Sr", "2a", 0, 0, 0], ["Ca", "2b", 0.5, 0, 0], ["Ca", "4f", 0.25, 0.25, 0.5], ["Te", "4h", 0.2586, 0, 0.5], ["Te", "4i", 0, 0.2543, 0]], "relaxed_in": "r²SCAN+rVV10", "starting_structure": "a calculated one from the Alexandria database"}, "values": {"net_doping_per_cm3": [1e+18, 1e+19, 1e+20, 1e+21], "seebeck_coefficient_microvolt_per_K": {"300 K": [-479, -284, -112, -28], "600 K": [-569, -372, -184, -55], "900 K": [-622, -424, -232, -81]}, "seebeck_coefficient_with_scattering_by_density_of_states_microvolt_per_K": {"300 K": [-424, -234, -79, -15], "600 K": [-519, -322, -142, -31], "900 K": [-572, -374, -186, -48]}, "seebeck_coefficient_by_axis_microvolt_per_K": {"a": {"300 K": [-481, -285, -113, -28], "600 K": [-570, -372, -184, -55], "900 K": [-623, -425, -233, -81]}, "b": {"300 K": [-476, -280, -112, -27], "600 K": [-567, -370, -184, -55], "900 K": [-621, -424, -232, -81]}, "c": {"300 K": [-481, -286, -113, -28], "600 K": [-570, -372, -185, -55], "900 K": [-623, -425, -233, -81]}}, "conductivity_over_relaxation_time_1e18_per_ohm_m_s": {"300 K": [0.08, 0.8, 7.9, 69], "600 K": [0.078, 0.78, 7.7, 69], "900 K": [0.076, 0.76, 7.5, 68]}, "conductivity_over_relaxation_time_by_axis_1e18_per_ohm_m_s": {"a": {"300 K": [0.078, 0.79, 7.9, 70], "600 K": [0.078, 0.78, 7.7, 69], "900 K": [0.076, 0.76, 7.5, 68]}, "b": {"300 K": [0.082, 0.82, 7.9, 69], "600 K": [0.079, 0.79, 7.7, 68], "900 K": [0.076, 0.76, 7.5, 68]}, "c": {"300 K": [0.078, 0.78, 7.8, 70], "600 K": [0.077, 0.77, 7.7, 69], "900 K": [0.075, 0.75, 7.5, 68]}}, "fermi_level_above_the_conduction_band_bottom_eV": {"300 K": [-0.07, -0.01, 0.08, 0.38], "600 K": [-0.21, -0.09, 0.06, 0.38], "900 K": [-0.36, -0.18, 0.02, 0.37]}, "conductivity_mass_in_electron_masses": {"300 K": [0.35, 0.35, 0.36, 0.41], "600 K": [0.36, 0.36, 0.37, 0.41], "900 K": [0.37, 0.37, 0.38, 0.41]}, "seebeck_mass_in_electron_masses": {"300 K": [0.89, 0.89, 0.89, 0.92], "600 K": [0.9, 0.9, 0.9, 0.93], "900 K": [0.9, 0.91, 0.91, 0.94]}, "highest_power_factor_over_relaxation_time_1e10_W_per_m_K2_s": {"300 K": 10, "600 K": 28, "900 K": 50}, "doping_at_that_power_factor_per_cm3": {"300 K": 7e+19, "600 K": 2e+20, "900 K": 4e+20}, "seebeck_coefficient_at_that_power_factor_microvolt_per_K": {"300 K": -134, "600 K": -133, "900 K": -137}, "gap_of_these_bands_eV": 2.01}, "ground_state": {"method": "r²SCAN+rVV10", "program": "dft", "energy_above_hull_meV_per_atom": 9, "magnetic_order": "none"}, "notes_on_the_results": {"notes": ["The bands are r²SCAN's, corrected by a fit to HSE06's own levels at 40 k-points. Near the edges the fit misses a point that is left out of it by about 1 meV, on average.", "The bands have a gap of 2.01 eV, against a gap of 1.68 eV in r²SCAN with spin–orbit coupling.", "Within 0.3 eV of their bottom, the conduction bands have minima at the zone-boundary point k = (0, 1, 0.5) (one valley, shared by 2 bands) and at Γ (one valley, 0.01 eV higher). Here k is in the reciprocal axes of the conventional cell. Valleys with a barrier of under 15 meV between them count as one."]}, "run_times": {"this_property": ["r²SCAN single point, 2 runs (8 atoms): 9 s (32 k-points) and 18 s (128 k-points) on 4 vCPUs (AMD EPYC).", "r²SCAN single point with band energies, 2 runs (8 atoms, 32 k-points): 10 s (bands at 15 k-points) and 16 s (bands at 63 k-points) on 4 vCPUs (AMD EPYC).", "r²SCAN+SOC single point with band energies, 4 runs (8 atoms, 32 k-points): from 10 s (bands at 12 k-points) to 37 s (bands at 116 k-points) on 16 vCPUs (AMD EPYC), summing to 97 s.", "r²SCAN+SOC single point with band energies, 2 runs (8 atoms, 32 k-points): 20 s (bands at 8 k-points) and 21 s (bands at 4 k-points) on 4 vCPUs (AMD EPYC).", "Gaussian-process model of a hybrid's correction to the bands, 3 runs: 1 to 2 s each on 4 vCPUs (AMD EPYC), summing to 5 s.", "HSE06+SOC single point with band energies, 2 runs (8 atoms, 16 k-points, light settings): 80 s (bands at 14 k-points) and 2.4 min (bands at 18 k-points) on 16 vCPUs (AMD EPYC).", "BoltzTraP2, band interpolation and Boltzmann transport (8 atoms, 6 bands, 233 irreducible k-points): 10 s on 4 vCPUs (AMD EPYC).", "BoltzTraP2, band interpolation and search for valleys (8 atoms, 6 bands, 233 irreducible k-points): 8 s on 4 vCPUs (AMD EPYC).", "Together these used 94 vCPU-minutes."]}}